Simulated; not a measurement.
{"formula": "ZnSiF6", "space_group": "P-31c", "property": "electric field gradients and quadrupole couplings", "method": {"name": "r²SCAN", "program": "dft", "known_error": "In our tests on 74 crystals, 83 quadrupole couplings of various elements lay typically 10% from the measured ones, and within 25% four times in five, though small ones can be far off."}, "notes": ["The gradients are for atoms at rest. Vzz is the tensor's principal value of largest size. A coupling is the size of eQVzz/h, for the isotope's tabulated quadrupole moment Q (Stone, IAEA, INDC(NDS)-0833, 2021).", "The remaining notes are on the crystal's structure and ground state.", "The gap of a halide in r²SCAN is typically 25 to 35% too narrow, by our tests."], "caution": "The crystal's structure or ground state is in some doubt; see the notes after the results.", "values": {"sites": {"Zn": {"Vzz_1e21_V_per_m2": -1.51, "asymmetry": 0.0, "Vzz_axis": "along c", "isotope": "67Zn", "quadrupole_coupling_size_MHz": 4.46, "highest_NQR_line_MHz": 1.34}, "Si": {"Vzz_1e21_V_per_m2": -0.152, "asymmetry": 0.0}, "F": {"Vzz_1e21_V_per_m2": 14.8, "asymmetry": 0.21}}}, "structure": {"cell": {"a": 4.743, "c": 8.795}, "sites": [["Zn", "2c", "1/3", "2/3", 0.25], ["Si", "2b", 0, 0, 0], ["F", "12i", 0.0194, 0.3008, 0.1113]], "relaxed_in": "r²SCAN", "starting_structure": "a calculated one from the Alexandria database"}, "ground_state": {"method": "r²SCAN", "program": "dft", "energy_above_hull_meV_per_atom": 13, "magnetic_order": "none"}, "notes_on_the_results": {"notes": ["The remaining notes are on the crystal's structure and ground state.", "The crystal lies 13 meV per atom above another structure of this formula, one built by analogy with a form of ZnSnF₆, in space group R-3."]}, "run_times": {"this_property": ["r²SCAN single point with electric field gradients (16 atoms, 320 k-points): 11 s on 4 vCPUs (AMD EPYC)."]}}